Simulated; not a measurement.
{"formula": "BaSrAg3", "space_group": "Cmcm", "property": "relaxed structure and formation energy", "method": {"name": "r²SCAN", "program": "dft", "known_error": "On alloys and other crystals with few anions or none in our tests, it missed measured formation enthalpies by 0.05 eV per atom and volumes by 1.5% on average. Its competing phases and elements may have used any of our builds. Put on one zero, their energies agreed within 0.13 meV per atom in nine of ten, but about one magnetic run in fifty ended in another state."}, "notes": ["A learned potential took the relaxation's first steps, and DFT finished it. No distortion of lower symmetry was looked for, except any that an order of spins or orbitals brings, so the crystal may be unstable against one.", "The hull is built from a list of measured and predicted phases of these elements, in the same method. Most of those were relaxed by a learned potential and then loosely by DFT, which in a few left the potential's cell as it was.", "In our tests the cohesive energies of 22 transition metals missed by 0.4 eV per atom on average, and a compound carries its elements' errors in proportion.", "The states at the Fermi level are averaged over about 0.1 eV.", "A label such as Ag1 counts that element's sites, in the structure's order.", "The formation energy is relative to bcc Ba, fcc Sr (ferromagnetic in r²SCAN, unlike the real metal; the moments lower that metal by about 8 meV per Sr atom) and fcc Ag.", "Our list of phases has no other structure of this formula, so none was compared."], "values": {"formation_energy_eV_per_atom": -0.283, "energy_above_hull_meV_per_atom": 7, "cohesive_energy_eV_per_atom": 2.77, "band_gap_eV": 0.0, "states_at_fermi_level_per_eV_per_atom": 0.47, "unenhanced_sommerfeld_coefficient_mJ_per_K2_per_mol_of_atoms": 1.11, "density_g_per_cm3": 5.95, "volume_Å3_per_atom": 30.62, "magnetic_order": "none", "dimensions_of_bonding": 3, "is_polar": false, "nearest_neighbours_Å": {"Ag–Ag": 2.79, "Sr–Ag": 3.27, "Ba–Ag": 3.54}, "neighbours": {"Ba": "12 Ag (8 at 3.54, 2 at 3.58 and 2 at 3.69 Å)", "Sr": "7 Ag (2 at 3.27, 4 at 3.36 and 1 at 3.54 Å) and 4 Sr at 4.20 Å", "Ag1": "3 Ag (1 at 2.80 and 2 at 2.85 Å), 2 Sr at 3.27 Å and 4 Ba at 3.54 Å", "Ag2": "3 Ag (2 at 2.79 and 1 at 2.80 Å) and 6 Ba (4 at 3.54 and 2 at 3.58 Å)", "Ag3": "2 Ag at 2.85 Å (114° apart), 5 Sr (4 at 3.36 and 1 at 3.54 Å) and 2 Ba at 3.69 Å"}, "lowest_mixture_of_other_formulas": [{"formula": "BaAg2", "space_group": "P6/mmm", "share_of_atoms": 0.6, "formation_energy_eV_per_atom": -0.291, "structure_is_from": "the Materials Project"}, {"formula": "SrAg", "space_group": "Pnma", "share_of_atoms": 0.4, "formation_energy_eV_per_atom": -0.29, "structure_is_from": "the Materials Project"}], "energy_above_that_mixture_meV_per_atom": 7}, "structure": {"cell": {"a": 4.395, "b": 29.095, "c": 4.79}, "sites": [["Ba", "4c", 0, 0.0726, 0.25], ["Sr", "4c", 0, 0.7958, 0.25], ["Ag", "4c", 0, 0.379, 0.25], ["Ag", "4c", 0, 0.4754, 0.25], ["Ag", "4c", 0, 0.6743, 0.25]], "relaxed_in": "r²SCAN", "before_relaxation": {"source": "a calculated one from the Alexandria database", "space_group": "Cmcm", "cell": {"a": 4.441, "b": 29.42, "c": 4.817}, "sites": [["Ba", "4c", 0, 0.0729, 0.25], ["Sr", "4c", 0, 0.7953, 0.25], ["Ag", "4c", 0, 0.3785, 0.25], ["Ag", "4c", 0, 0.475, 0.25], ["Ag", "4c", 0, 0.676, 0.25]]}}, "notes_on_the_results": {"notes": ["The BaAg₂ in the mixture lies 7 meV per atom below a measured form, which is in space group Imma (COD 2009180).", "The relaxed crystal is itself among the listed phases, one from Alexandria.", "No lower state came from starting with parallel spins."]}, "run_times": {"relaxation_and_ground_state": ["The learned potential PET-MAD, first guess at the structure, which DFT may not use (10 atoms): 10 s on 4 vCPUs (AMD EPYC).", "r²SCAN single point, 4 runs (10 atoms): from 14 s (120 k-points, light settings) to 29 s (120 k-points, spin-polarised, light settings) on 4 vCPUs (AMD EPYC), summing to 89 s.", "r²SCAN single point (10 atoms, 432 k-points): 12 s on 16 vCPUs (AMD EPYC).", "r²SCAN relaxation, 2 runs (10 atoms, 5 steps): 12 s (120 k-points) and 22 s (432 k-points) on 16 vCPUs (AMD EPYC).", "r²SCAN single point with band energies (10 atoms, 160 k-points, bands at 150 k-points): 8 s on 16 vCPUs (AMD EPYC).", "Together these used 21 vCPU-minutes."]}}